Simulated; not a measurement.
{"formula": "YCrAl5", "space_group": "P4/mmm", "property": "Bader charges", "method": {"name": "r²SCAN, with Bader's analysis of the density", "program": "our DFT code", "known_error": "In our tests on over 100 crystals, our DFT code's and VASP's mean charges of an element differed by 0.01 e in the median, and by about 0.3 e at most, in perchlorates, where our DFT code's match a calculation with all the electrons."}, "notes": ["Sites are numbered by element in the order of the structure's list, and are given only where an element's atoms differ by 0.05 e or more.", "A Bader charge is not an oxidation state: in a salt it's usually smaller, and in an alloy it also counts how the atoms share the space.", "Our own script averages the atoms' charges, and gives any maximum of the density on a bond between two like atoms of a non-metal or metalloid to those atoms.", "Electrons between the atoms, as in an electride, count as an atom's unless the density has a maximum there.", "The remaining notes are on the crystal's structure and ground state.", "r²SCAN puts the magnetic metals Cr, Fe and Co too low in energy beside many of their compounds, so one that has been made can seem unstable, most of all where that element is among its competing phases.", "r²SCAN can give a metal moments that are too large, or that the real one lacks, and can choose the wrong order."], "structure": {"cell": {"a": 4.32, "c": 6.968}, "sites": [["Y", "1a", 0, 0, 0], ["Cr", "1b", 0, 0, 0.5], ["Al", "1c", 0.5, 0.5, 0], ["Al", "4i", 0, 0.5, 0.3017]], "relaxed_in": "r²SCAN", "starting_structure": "a calculated one from the Alexandria database"}, "values": {"mean_charges_e": {"Y": 1.36, "Cr": -1.06, "Al": -0.06}, "charges_of_unlike_sites_e": {"Al1": -0.57, "Al2": 0.07}, "mean_basin_volumes_Å3": {"Y": 15.5, "Cr": 20.1, "Al": 18.9}}, "ground_state": {"method": "r²SCAN", "program": "our DFT code", "energy_above_hull_meV_per_atom": 115, "magnetic_order": "ferromagnetic"}, "run_times": {"this_property": ["Our DFT code, r²SCAN single point with Bader charges (7 atoms, 768 k-points, spin-polarised): 60 s on 4 vCPUs (Intel Xeon)."]}}